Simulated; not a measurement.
{"title": "Selective deposition: binding and first reactions of TaCl₅ [tantalum pentachloride] on methylated amorphous SiO₂ (a model of SiOCH), with 2.8 Si–CH₃ and 1.4 OH per nm²", "notation": "A star marks what is bound to the surface.", "series": [{"series": "Selective deposition: TaCl₅ [tantalum pentachloride] on each surface", "what_changes": "the surface"}, {"series": "Selective deposition: each precursor on methylated amorphous SiO₂ (a model of SiOCH), with 2.8 Si–CH₃ and 1.4 OH per nm²", "what_changes": "the precursor"}], "method": {"slab": "The slab was cut from a glass that the learned potential PET-MAD-S 1.6 quenched from the melt, and that r²SCAN+rVV10 relaxed to zero stress. Its lower part is held, and the cut bonds there are capped with H or OH. That potential chose which silanols to condense, and CH₃ then took the place of four of the six OH that were left. One OH lies in the open, and the other is sheltered, on a Si that also bears a CH₃. r²SCAN+rVV10 relaxed that, and found none of a learned potential's annealed forms lower. For this record DFT relaxed all but the 34 held atoms of the slab's 109 (Si₂₉C₄H₂₀O₅₆), in a periodic cell of 12.05 by 12.04 Å at 91° (1.45 nm²) that is 30 Å high.", "dft": "Plane-wave PAW DFT, with a cutoff of 540 eV (around which the plane waves fade out), the Γ point alone, Gaussian smearing of 0.01 eV and a dipole correction. Each gas is one molecule in a box, at the same cutoff. Structures were converged on r²SCAN+rVV10's own forces, to 0.03 eV/Å unless a doubt says otherwise, by our optimiser, in which a learned potential only chooses the next point. Each energy is then a single point with a search for lower electronic states, magnetic ones included. The values in HSE06-D3(BJ), optB88-vdW, rev-vdW-DF2 and ωB97M-V are such single points on r²SCAN+rVV10's structures, and not those methods' own minima or saddles.", "search_for_poses": "Poses of the whole molecule were proposed by the learned potential PET-MAD-S 1.6.0 and another learned potential, from 208 starts and by brief heating. DFT relaxed 6 of the lowest. The bound state is the lowest that stayed whole, of those and of the reactions' own starts, and a lower one may exist.", "search_for_reactions": "The sorts of reaction were chosen by rule, from the molecule's groups and the face's sites. Each was searched with the potential PET-MAD (PET-MAD-S 1.6, learned from r²SCAN without spin), with D3(BJ) added, from many docked starts at a few sites of each kind and from the lowest poses, by climbing from half-made bonds and by driving them. A second search with a learned potential proposed further paths. DFT followed the likeliest paths of the likeliest sorts, going by their tops and by how firmly their products are held. A product is its own path's, and a lower one may lie at another site. A saddle has a negative curvature in DFT, and was followed down on both sides. No barrier was searched for between the gas, the bound state and a path's own start. A lower path, or another reaction altogether, may exist.", "warnings": "The optimiser's points go through the program's interface for dynamics, which can warn of a trajectory's energy whenever the search jumps to an unrelated structure. A real change of electronic state at a given structure shows against its single point, and is then listed as a doubt.", "states": "All of these are r²SCAN+rVV10's, unless a key names another method. An atom's number is its place in the cell, and a bonded neighbour is any atom within about 1.3 times the sum of the covalent radii, which at a saddle can be a mere contact. Energies count from the surface before the step, with any arriving gas far away. An imaginary wavenumber is from DFT's curvature along a direction that the optimiser's model gave, so its size is a lower limit. A slab's gap and edges are those of the whole thin slab at its k-points, surface states and underside included, so they aren't the material's own. Where a molecule has no bound empty level, its LUMO is a state of its box. The dipole is the whole cell's, and is positive where its positive end is on top. Lists of vibrations hold the other atoms still, and so can give a smaller imaginary one. Positions are those of the molecule and the atoms that hold it, with the vacuum along +z."}, "known_errors": ["This method's transition states missed our check against measurements: r²SCAN+rVV10 put 18 of 19, mostly of small molecules on silicon and metals, lower against the gas than experiments do, and was off by 0.38 eV on average (76% of their mean size, or 3.7 decades in a rate at 250 °C), and rev-vdW-DF2 by 0.30 eV (59%). A second check judged r²SCAN+rVV10's mean errors by pass marks that we fixed beforehand. Its measurements are mostly of small molecules, and its desorptions mostly of weakly bound ones, near 200 K. The 55 free-energy barriers to desorption from metals were 22% off, mostly too high, which passes, but is no better than guessing one value for all (rev-vdW-DF2 was 30% off, mostly too low, and misses). Without Au and Ag r²SCAN+rVV10's error is 32%, which would miss. The 31 on bare oxides and graphite were 18% off, which passes (rev-vdW-DF2 was 29% off, and misses). The 20 prefactors of desorption were 1.5 decades off, mostly too high, which only just passes, but is no better than guessing one value for all. The 16 free-energy barriers to a first reaction on metals were 26% off, mostly too low, which misses (rev-vdW-DF2 was 26% off, mostly too low, and misses). The 14 free-energy barriers to a layer's decomposition on metals were 51% off, mostly too high, which misses, and is no better than guessing one value for all (rev-vdW-DF2 was 50% off, and misses). The worst was four times too high, in a perfect layer that left its fragments no free site, and 3 more layers gave no value. The 10 chances that a precursor reacts at a collision were 4.2 decades off, too high in 8, which misses, and is no better than guessing one value for all (rev-vdW-DF2 was 4.0 decades off, too high in 8, and misses). About half of those references are our estimates from the dose that saturates a face, whereas the calculation is for its best site. The 12 chances that H₂ or CH₄ reacts at a collision with a metal were 1.6 decades off, too high in 12, which passes (rev-vdW-DF2 was 1.0 decades off, too high in 10, and passes). The 43 full layers' densities were 27% off, which misses. On metals the outcome was right for 42 of 43 molecules that react on heating, and 18 of 27 that leave whole, which misses. Another 5 of its slowest cases hadn't ended. No rate was checked for a precursor of Mo, Ru or Hf, on a native oxide, or for any precursor on a layer.", "In r²SCAN+rVV10, 39 bound states moved by 0.02 eV on average (1% of the binding), and by 0.2 eV at most. The tops of 34 fastest reactions moved by 0.11 eV (11% of the barrier): four were lower by 0.1 to 0.5 eV, and three were higher, the worst by 0.8 and 1.2 eV. Once a slower reaction's top fell by 0.5 eV, which made it the fastest. Both searches share their potentials and their rules for sites, so they can miss the same path.", "Outside the rates, energies are electronic ones, extrapolated to no smearing, with no zero-point, thermal or entropy terms and no spin–orbit coupling. They hold for this slab and coverage, and the slab's size wasn't varied for this case.", "The face is one ideal slab, without steps, defects or impurities other than any that its description names, and it carries one such molecule in each cell.", "These are calculated steps on ideal slabs, and no forecast of whether or where a film grows, even where the methods agree. A rule that we built on such steps called 22 of 50 published cases of selective deposition rightly (44%), where always saying “no selectivity” gets 25.", "The SiOCH slab may not be in its lowest form. "], "doubts": ["This is one patch of 1.5 nm² of one glass, whose sites differ from each other and from other patches'. It has strained small rings, and hollows about 5 Å deep. Its methyls are all on top, where a real low-k film also has them inside, and often pores."], "binding": {"value": {"quantity": "adsorption energy, which is negative where it binds. With its sign turned it's the barrier to desorption, if none lies in the way of adsorption", "eV": {"r²SCAN+rVV10": -0.98, "HSE06-D3(BJ)": -1.08, "optB88-vdW": -1.02, "rev-vdW-DF2": -0.8, "ωB97M-V": -1.06}, "agreement": "The slab's 5 methods with dispersion agree on the sign, and span 0.28 eV, or 29% of r²SCAN+rVV10's value."}, "relaxed_poses_above_the_lowest_in_r²SCAN+rVV10_eV": "0.00, 0.02, 0.02, 0.35, 0.42, 0.43. These are the relaxations' own energies, before any search for a lower magnetic state.", "held_by": "1 bond between its Ta and the face's O and 1 hydrogen bond between its Cl and the face's H", "shortest_distances_Å": {"its Ta to the face's O": 2.27, "its Cl to the face's H": 2.46}, "states": {"the surface alone": {"bonded_neighbours_Å": {"O106": "H107 0.96, Si71 1.62", "H107": "O106 0.96"}, "bader_charges_e": {"O106": -1.43, "H107": 0.61}, "gap_eV": {"r²SCAN+rVV10": 6.29, "HSE06-D3(BJ)": 7.33}, "band_edges_from_the_vacuum_eV": {"r²SCAN+rVV10": {"highest_filled": -7.73, "lowest_empty": -1.43}, "HSE06-D3(BJ)": {"highest_filled": -8.57, "lowest_empty": -1.24}}, "dipole_e_Å": -0.13}, "the free molecule": {"bonded_neighbours_Å": {"Ta110": "Cl111 2.27, Cl113 2.27, Cl112 2.27, Cl115 2.32, Cl114 2.32"}, "bader_charges_e": {"Ta110": 2.56}, "homo_lumo_gap_eV": {"r²SCAN+rVV10": 3.79, "HSE06-D3(BJ)": 4.69}}, "the bound molecule": {"bonded_neighbours_Å": {"O106": "H107 0.97, Si71 1.68, Ta110 2.27", "H107": "O106 0.97", "Ta110": "Cl113 2.26, Cl112 2.32, Cl114 2.32, Cl111 2.33, Cl115 2.35, O106 2.27"}, "bader_charges_e": {"O106": -1.44, "H107": 0.64, "Ta110": 2.65, "sum over the atoms from the gas": -0.05}, "gap_eV": {"r²SCAN+rVV10": 3.53, "HSE06-D3(BJ)": 4.44}, "dipole_e_Å": -0.61}}, "vibrations": {"method": "r²SCAN+rVV10, harmonic, with imaginary wavenumbers written as negative", "moving_atoms": "HCl5OTa", "zero_point_energy_less_the_reactants_eV": 0.03, "wavenumbers_per_cm": [3704, 1058, 686, 407, 395, 374, 359, 347, 325, 315, 254, 189, 161, 153, 150, 138, 120, 88, 71, 55, 53, 28, 23, 18]}, "positions_Å": "Si71 10.29 0.73 14.45; O106 11.31 1.02 15.75; H107 12.01 1.65 15.55; Ta110 11.55 0.55 17.96; Cl111 10.25 2.47 18.30; Cl112 12.80 -1.26 17.25; Cl113 11.85 0.15 20.16; Cl114 9.61 -0.66 17.57; Cl115 13.40 1.94 17.56"}, "reactions": [{"sort": "exchange of its Cl with the face's O–H", "equation": "O–H* + TaCl₅ → O–TaCl₄* + HCl", "reacting_bonds": {"where_the_path's_search_began": "at an OH bonded to one Si, with that group's own hydrogen", "bonds_to_form": ["H107–Cl115", "Ta110–O106"], "bonds_to_break": ["O106–H107"], "bonds_free_to_break_or_stay": ["Ta110–Cl115"]}, "outcome": "One saddle was found on the path.", "values": [{"quantity": "barrier, from the bound molecule to the highest saddle", "eV": {"r²SCAN+rVV10": 0.64, "HSE06-D3(BJ)": 0.65, "optB88-vdW": 0.59, "rev-vdW-DF2": 0.57, "ωB97M-V": 0.76}, "agreement": "The slab's 5 methods with dispersion span 0.19 eV, or 30% of r²SCAN+rVV10's value."}, {"quantity": "energy of the highest saddle, from the reactants apart", "eV": {"r²SCAN+rVV10": -0.34, "HSE06-D3(BJ)": -0.43, "optB88-vdW": -0.43, "rev-vdW-DF2": -0.24, "ωB97M-V": -0.3}, "agreement": "The slab's 5 methods with dispersion agree on the sign, and span 0.19 eV, or 56% of r²SCAN+rVV10's value."}, {"quantity": "reaction energy with all the products on the surface, from the reactants apart", "eV": {"r²SCAN+rVV10": -0.6, "HSE06-D3(BJ)": -0.72, "optB88-vdW": -0.71, "rev-vdW-DF2": -0.47, "ωB97M-V": -0.72}, "agreement": "The slab's 5 methods with dispersion agree on the sign, and span 0.25 eV, or 42% of r²SCAN+rVV10's value."}, {"quantity": "reaction energy with the by-product in the gas, from the reactants apart", "eV": {"r²SCAN+rVV10": -0.38, "HSE06-D3(BJ)": -0.54, "optB88-vdW": -0.47, "rev-vdW-DF2": -0.32, "ωB97M-V": -0.5}, "agreement": "The slab's 5 methods with dispersion agree on the sign, and span 0.22 eV, or 58% of r²SCAN+rVV10's value."}, {"quantity": "desorption energy of the by-product, which includes the surface's relaxation afterwards, with no barrier searched for", "eV": {"r²SCAN+rVV10": 0.22, "HSE06-D3(BJ)": 0.18, "optB88-vdW": 0.23, "rev-vdW-DF2": 0.15, "ωB97M-V": 0.22}, "agreement": "The slab's 5 methods with dispersion agree on the sign, and span 0.08 eV, or 36% of r²SCAN+rVV10's value."}], "states": [{"state": "the path's start", "is": "a minimum", "energy_eV": -0.98, "lengths_Å": {"H107–Cl115": 2.44, "Ta110–O106": 2.27, "O106–H107": 0.97, "Ta110–Cl115": 2.35}, "bonded_neighbours_Å": {"O106": "H107 0.97, Si71 1.67, Ta110 2.27", "H107": "O106 0.97", "Ta110": "Cl113 2.26, Cl112 2.32, Cl114 2.32, Cl111 2.33, Cl115 2.35, O106 2.27", "Cl115": "Ta110 2.35"}, "bader_charges_e": {"O106": -1.44, "H107": 0.64, "Ta110": 2.65, "Cl115": -0.57, "sum over the atoms from the gas": -0.05}, "gap_eV": {"r²SCAN+rVV10": 3.53, "HSE06-D3(BJ)": 4.44}, "dipole_e_Å": -0.6}, {"state": "the saddle", "is": "a saddle", "energy_eV": -0.34, "lengths_Å": {"H107–Cl115": 1.45, "Ta110–O106": 2.02, "O106–H107": 1.34, "Ta110–Cl115": 2.69}, "angles_deg": {"O106–H107–Cl115": 144, "Ta110–Cl115–H107": 62, "H107–O106–Ta110": 88, "Cl115–Ta110–O106": 67}, "imaginary_wavenumber_per_cm": 605, "bonded_neighbours_Å": {"O106": "Si71 1.64, Ta110 2.02", "H107": "Cl115 1.45", "Ta110": "O106 2.02, Cl114 2.26, Cl113 2.28, Cl112 2.31, Cl111 2.33, Cl115 2.69", "Cl115": "H107 1.45, Ta110 2.69"}, "bader_charges_e": {"O106": -1.44, "H107": 0.51, "Ta110": 2.68, "Cl115": -0.51}, "gap_eV": {"r²SCAN+rVV10": 3.57, "HSE06-D3(BJ)": 4.51}, "dipole_e_Å": -0.42}, {"state": "the path's end", "is": "a minimum", "energy_eV": -0.6, "lengths_Å": {"H107–Cl115": 1.29, "Ta110–O106": 1.89, "O106–H107": 2.62, "Ta110–Cl115": 2.93}, "bonded_neighbours_Å": {"O106": "Si71 1.62, Ta110 1.89", "H107": "Cl115 1.29", "Ta110": "O106 1.89, Cl114 2.25, Cl112 2.32, Cl113 2.33, Cl111 2.33, Cl115 2.93", "Cl115": "H107 1.29, Ta110 2.93"}, "bader_charges_e": {"O106": -1.42, "H107": 0.33, "Ta110": 2.7, "Cl115": -0.28}, "gap_eV": {"r²SCAN+rVV10": 3.47, "HSE06-D3(BJ)": 4.4}, "dipole_e_Å": -0.56}, {"state": "the surface after the step", "is": "a minimum", "lengths_Å": {"Ta110–O106": 1.84}, "bonded_neighbours_Å": {"O106": "Si71 1.65, Ta110 1.84", "Ta110": "O106 1.84, Cl113 2.29, Cl114 2.29, Cl112 2.32, Cl111 2.34"}, "bader_charges_e": {"O106": -1.36, "Ta110": 2.69}, "gap_eV": {"r²SCAN+rVV10": 3.63, "HSE06-D3(BJ)": 4.53}, "band_edges_from_the_vacuum_eV": {"r²SCAN+rVV10": {"highest_filled": -7.81, "lowest_empty": -4.18}, "HSE06-D3(BJ)": {"highest_filled": -8.43, "lowest_empty": -3.9}}, "dipole_e_Å": -0.44}, {"state": "the leaving gas", "is": "a molecule of HCl", "lengths_Å": {"H107–Cl115": 1.28}, "bonded_neighbours_Å": {"H107": "Cl115 1.28", "Cl115": "H107 1.28"}, "bader_charges_e": {"H107": 0.29, "Cl115": -0.29}, "homo_lumo_gap_eV": {"r²SCAN+rVV10": 7.77, "HSE06-D3(BJ)": 8.28}}], "vibrations_at_its_top": {"method": "r²SCAN+rVV10, harmonic, with imaginary wavenumbers written as negative", "moving_atoms": "HCl5OTa", "zero_point_energy_less_the_reactants_eV": -0.12, "wavenumbers_per_cm": [1467, 853, 761, 605, 402, 397, 365, 344, 312, 256, 176, 173, 168, 144, 128, 117, 100, 75, 59, 56, 30, 24, 18, -577]}, "positions_Å": {"the saddle": "Si71 10.28 0.71 14.46; O106 11.19 0.91 15.81; H107 12.43 1.42 15.89; Ta110 11.32 0.49 17.78; Cl111 10.51 2.63 18.21; Cl112 12.32 -1.51 17.18; Cl113 12.35 0.44 19.81; Cl114 9.29 -0.46 18.09; Cl115 13.53 1.68 16.80", "the surface after the step": "Si71 10.26 0.71 14.45; O106 11.13 0.88 15.83; Ta110 11.34 0.55 17.63; Cl111 10.42 2.60 18.26; Cl112 12.23 -1.56 17.26; Cl113 13.33 1.21 18.53; Cl114 9.55 -0.46 18.66"}}], "rates": {"about": "Rates are by transition-state theory, from each named method's energies on r²SCAN+rVV10's structures, with a value for each temperature. The spread is the range of the methods' logarithms. rev-vdW-DF2 and optB88-vdW are close kin, so their agreement shows little. Gases are ideal, with their translation, rigid rotation, symmetry number and spin. Calculated vibrations are r²SCAN+rVV10's harmonic ones, of the whole molecule and of the surface's light atoms that it engages. A small imaginary one counts as real, and any under 50 cm⁻¹ is raised to that. Every site is taken to cover 0.2 nm², to match the calculated one, to ignore its neighbours and to trap each molecule that strikes it while it's empty. Desorption follows from that by detailed balance. “At once” marks a constant over kT/h, about 10¹³ s⁻¹, where this theory fails and no spread is given. A reaction's rate is how fast an unreacted site is converted for good, if that were its only reaction. A product can fall back until its by-product leaves, or until a further step uses it up, which is assumed to take a second. Only the time that a site spends unreacted is counted, so a rate can exceed that step's. The rate includes the wait for a molecule, so it can't exceed the collisions, and methods that all reach that limit may still differ on the barrier. Tunnelling, other conformers and a weakly bound molecule's free gliding are left out, so the spread isn't the whole error. These are single steps on an ideal face, and not rates of growth.", "celsius": [150, 250, 350, 450], "gas_pressure_Pa": 10, "log10_collisions_with_a_site_per_second": [4.1, 4.1, 4.0, 4.0], "the_whole_molecule": {"vibrations": "calculated", "entropy_of_adsorption_J_per_mol_K_at_250_C_and_1_bar": -186, "desorption": {"log10_prefactor_per_second_at_250_C": 17.6, "arrhenius_activation_energy_eV_at_250_C": {"r²SCAN+rVV10": 0.87, "rev-vdW-DF2": 0.69, "optB88-vdW": 0.9, "HSE06-D3(BJ)": 0.97, "ωB97M-V": 0.95}, "log10_rate_constant_per_second": {"r²SCAN+rVV10": [7.2, 9.2, 10.5, 11.5], "rev-vdW-DF2": [9.3, 10.9, 12.0, 12.7], "optB88-vdW": [6.8, 8.9, 10.3, 11.2], "HSE06-D3(BJ)": [6.0, 8.2, 9.7, 10.8], "ωB97M-V": [6.2, 8.4, 9.9, 10.9], "spread": [3.3, 2.7, 2.3, 1.9]}}, "log10_share_of_sites_taken_if_it_did_not_react": {"r²SCAN+rVV10": [-3.0, -5.1, -6.5, -7.4], "rev-vdW-DF2": [-5.2, -6.8, -7.9, -8.7], "optB88-vdW": [-2.7, -4.8, -6.2, -7.2], "HSE06-D3(BJ)": [-1.9, -4.2, -5.7, -6.8], "ωB97M-V": [-2.1, -4.3, -5.8, -6.9], "spread": [3.3, 2.6, 2.2, 1.9]}}, "reactions": [{"equation": "O–H* + TaCl₅ → O–TaCl₄* + HCl", "vibrations": "calculated", "over_its_transition_state_from_the_bound_molecule": {"log10_prefactor_per_second_at_250_C": 12.7, "arrhenius_activation_energy_eV_at_250_C": {"r²SCAN+rVV10": 0.5, "rev-vdW-DF2": 0.43, "optB88-vdW": 0.45, "HSE06-D3(BJ)": 0.51, "ωB97M-V": 0.62}, "log10_rate_constant_per_second": {"r²SCAN+rVV10": [6.8, 7.9, 8.7, 9.3], "rev-vdW-DF2": [7.7, 8.6, 9.3, 9.8], "optB88-vdW": [7.4, 8.4, 9.1, 9.6], "HSE06-D3(BJ)": [6.6, 7.8, 8.6, 9.2], "ωB97M-V": [5.4, 6.8, 7.7, 8.4], "spread": [2.3, 1.8, 1.6, 1.4]}}, "log10_reverse_rate_constant_per_second": {"r²SCAN+rVV10": [9.3, 9.7, 10.0, 10.2], "rev-vdW-DF2": [9.5, 9.9, 10.1, 10.3], "optB88-vdW": [9.0, 9.5, 9.8, 10.1], "HSE06-D3(BJ)": [8.8, 9.3, 9.7, 9.9], "ωB97M-V": [7.4, 8.2, 8.7, 9.1], "spread": [2.1, 1.7, 1.4, 1.2]}, "desorption_of_its_by_product": {"log10_rate_constant_per_second": {"r²SCAN+rVV10": ["at once", "at once", "at once", "at once"], "rev-vdW-DF2": ["at once", "at once", "at once", "at once"], "optB88-vdW": [12.9, "at once", "at once", "at once"], "HSE06-D3(BJ)": ["at once", "at once", "at once", "at once"], "ωB97M-V": ["at once", "at once", "at once", "at once"]}}, "log10_chance_that_a_colliding_molecule_reacts_before_it_leaves": {"r²SCAN+rVV10": [-0.5, -1.3, -1.8, -2.2], "rev-vdW-DF2": [-1.7, -2.3, -2.7, -2.9], "optB88-vdW": [-0.1, -0.6, -1.2, -1.6], "HSE06-D3(BJ)": [-0.1, -0.6, -1.2, -1.6], "ωB97M-V": [-0.9, -1.7, -2.1, -2.5], "spread": [1.6, 1.7, 1.5, 1.3]}, "log10_rate_per_site_per_second": {"r²SCAN+rVV10": [3.6, 2.8, 2.2, 1.8], "rev-vdW-DF2": [2.5, 1.8, 1.4, 1.1], "optB88-vdW": [4.0, 3.5, 2.9, 2.4], "HSE06-D3(BJ)": [4.0, 3.5, 2.9, 2.4], "ωB97M-V": [3.2, 2.4, 1.9, 1.5], "spread": [1.5, 1.7, 1.5, 1.3]}}]}, "run_times": ["placing of the adsorbate's starts, by geometry alone: 3 s on 4 vCPUs (Intel Xeon).", "relaxations with a learned potential, and not DFT, 2 runs (115 atoms): 2 to 37 s each on one shared H100.", "anneals by molecular dynamics, and relaxations with a learned potential, and not DFT, 2 runs (113 to 115 atoms): 42 to 48 s each on one shared H100.", "search for poses with the learned potential PET-MAD-S 1.6.0 and D3 (115 atoms): 1,476 s on 16 vCPUs (AMD EPYC).", "r²SCAN+rVV10 relaxation, with the learned potential PET-MAD choosing the steps, 11 runs (109 to 115 atoms): 37 to 193 s each on 16 vCPUs (AMD EPYC, Intel Xeon).", "r²SCAN+rVV10 single point, with a search for lower electronic states, 9 runs (109 to 115 atoms): 43 to 141 s each on 16 vCPUs (AMD EPYC, Intel Xeon).", "r²SCAN+rVV10 relaxation of a molecule in the DFT code, with the learned potential PET-MAD choosing the steps, 2 runs (2 to 6 atoms): 21 to 28 s each on 8 vCPUs (AMD EPYC, Intel Xeon).", "r²SCAN+rVV10 single point of a molecule in the DFT code, with a search for lower electronic states, 2 runs (2 to 6 atoms): 32 to 35 s each on 8 vCPUs (AMD EPYC, Intel Xeon).", "search for the step's paths with the learned potential PET-MAD and D3(BJ) (115 atoms): 4,258 s on 16 vCPUs (AMD EPYC).", "first guesses at the step's saddles with the learned potential PET-MAD and D3(BJ) (115 atoms): 549 s on 16 vCPUs (AMD EPYC).", "searches for saddles and their ends with a learned potential, and not DFT, 3 runs (115 atoms): 24 to 112 s each on one shared H100.", "turning groups about their bonds, with no energies: 2 s on 4 vCPUs (Intel Xeon).", "checks of the proposed structures with the learned potential PET-MAD and D3(BJ) (115 atoms): 383 s on 8 vCPUs (AMD EPYC).", "r²SCAN+rVV10 search for saddles and their ends in the DFT code, with the learned potential PET-MAD choosing the steps (115 atoms): 478 s on 32 vCPUs (AMD EPYC).", "rev-vdW-DF2 single point of a molecule in the DFT code, with a search for lower electronic states, 2 runs (2 to 6 atoms): 18 to 32 s each on 8 vCPUs (Intel Xeon).", "optB88-vdW single point of a molecule in the DFT code, with a search for lower electronic states, 2 runs (2 to 6 atoms): 18 to 27 s each on 8 vCPUs (AMD EPYC, Intel Xeon).", "HSE06-D3(BJ) single point of a molecule in the DFT code, with a search for lower electronic states, 2 runs (2 to 6 atoms): 17 to 36 s each on 8 vCPUs (AMD EPYC, Intel Xeon).", "ωB97M-V single point of a molecule in the DFT code, with a search for lower electronic states, 2 runs (2 to 6 atoms): 92 to 94 s each on 8 vCPUs (Intel Xeon).", "rev-vdW-DF2 single point, with a search for lower electronic states, 2 runs (109 to 115 atoms): 36 to 130 s each on 16 vCPUs (AMD EPYC, Intel Xeon).", "optB88-vdW single point, with a search for lower electronic states, 2 runs (109 to 115 atoms): 33 to 76 s each on 16 vCPUs (AMD EPYC, Intel Xeon).", "HSE06-D3(BJ) single point, with a search for lower electronic states (109 atoms): 15 s on one H200.", "ωB97M-V single point, with a search for lower electronic states (109 atoms): 31 s on one H200.", "rev-vdW-DF2 single points on 4 structures in the DFT code, with a search for lower electronic states (115 atoms): 213 s on 16 vCPUs (AMD EPYC).", "optB88-vdW single points on 4 structures in the DFT code, with a search for lower electronic states (115 atoms): 424 s on 16 vCPUs (Intel Xeon).", "HSE06-D3(BJ) single points on 4 structures in the DFT code, with a search for lower electronic states (115 atoms): 850 s on 16 vCPUs (AMD EPYC).", "ωB97M-V single points on 4 structures in the DFT code, with a search for lower electronic states (115 atoms): 2,383 s on 16 vCPUs (AMD EPYC).", "r²SCAN+rVV10 force constants by finite differences in the DFT code, 5 runs (109 to 115 atoms): 136 to 893 s each on 16 vCPUs (AMD EPYC, Intel Xeon).", "r²SCAN+rVV10 force constants by finite differences in the DFT code, 2 runs (2 to 6 atoms): 47 to 161 s each on 8 vCPUs (AMD EPYC).", "HSE06-D3(BJ) single point, with a search for lower electronic states (115 atoms): 226 s on 16 vCPUs (AMD EPYC).", "ωB97M-V single point, with a search for lower electronic states (115 atoms): 1,009 s on 16 vCPUs (Intel Xeon)."]}